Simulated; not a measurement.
{"formula": "Ba(SCN)2", "space_group": "C2/c", "property": "large polarons", "method": {"name": "r²SCAN, by Fröhlich's model and Feynman's solution of it, from the band masses, the Born charges and the vibrations at Γ", "program": "dft", "known_error": "In our tests on six simple semiconductors and halides, the electrons' coupling lay within 20% of the value that follows from measurements in five (listed by Devreese, arXiv:cond-mat/0004497) and was half of it in CuCl (whose measured phonon we took from memory), and holes, edges of d or f bands and compounds of Pb, Bi or Po weren't tested."}, "notes": ["Masses are in electron masses, at the polar phonons' energy from each band edge, and α is the Fröhlich coupling. The model leaves out short-range forces, which can trap a carrier whatever its α.", "Here k is in the reciprocal vectors of the cell that is given.", "The remaining notes are on the crystal's structure and ground state.", "The gap in r²SCAN is typically 20 to 30% too narrow, by our tests."], "caution": "Some of these results are doubtful; see the notes after them.", "structure": {"cell": {"a": 10.443, "b": 6.86, "c": 8.541, "beta": 89.56}, "sites": [["Ba", "4e", 0, 0.1036, 0.25], ["C", "8f", 0.1204, 0.356, 0.6073], ["N", "8f", 0.0626, 0.2223, 0.5578], ["S", "8f", 0.2011, 0.4617, 0.1777]], "relaxed_in": "r²SCAN", "starting_structure": "a calculated one from the Materials Project"}, "values": {"electron_frohlich_coupling": null, "electron_polaron_binding_meV": null, "electron_polaron_mass_m_e": null, "hole_frohlich_coupling": null, "hole_polaron_binding_meV": null, "hole_polaron_mass_m_e": null, "mean_longitudinal_polar_phonon_meV": null}, "ground_state": {"method": "r²SCAN", "program": "dft", "energy_above_hull_meV_per_atom": 135, "magnetic_order": "none"}, "notes_on_the_results": {"notes": ["A polar vibration is so soft that the coupling depends on small errors in the forces. The lowest polar one lies at 27 cm⁻¹, and its kinetic energy is 71% S and 24% Ba. Adding (2.5 meV)² to the square of each vibration's energy changes the coupling by more than our limit of 8%.", "ε∞ is 3.14 and ε₀ is 6.98, and 1/ε∞ − 1/ε₀, as a mean over directions, is 0.178. The longitudinal polar modes that screen most lie between 4 and 29 meV. One mean stands for them only roughly. Of all this, only ε∞ counts as a value.", "Electrons, at a point near k = (1, 0, 0.33): the conductivity mass is 1.4, and α uses ⟨√m⟩² = 1.6. Summed over the polar modes, α is 6.69, and with a mean phonon of 18 meV the length √(ħ/2mω) is 11.5 Å. The polaron is bound by 140 meV, and its mass is 31. With the band's anisotropy, the coupling is taken to add to the polaron's mass as α = 7.56 would in a round band. By direction and band, the masses run from about 0.72 to 3.3 or more, so one mass stands for them only roughly. The polaron's binding and mass are unsure, since so strongly coupled a carrier may well trap itself and hop, which a large polaron's model doesn't describe. None of these numbers for the electrons counts as a value, since they rest on that soft vibration, and since in r²SCAN another valley at a point near k = (0, 0.57, 0), or a flat stretch of the band, lies within 0.05 eV of their edge, and the model leaves that out.", "Holes, at a point near k = (0.89, 0, 0.33): the conductivity mass is 1.9, and α uses ⟨√m⟩² = 3.8. Summed over the polar modes, α is 11.41, and with a mean phonon of 17 meV the length √(ħ/2mω) is 7.6 Å. The polaron is bound by 288 meV, and its mass is 300. By direction and band, the masses run from about 1.5 to 32 or more, so one mass stands for them only roughly. The polaron's binding and mass are unsure, since so strongly coupled a carrier may well trap itself and hop, which a large polaron's model doesn't describe. None of these numbers for the holes counts as a value, since they rest on that soft vibration, and since in some directions their band turns back short of the energy at which its mass is fitted, which can make the conductivity mass several times too light."]}, "run_times": {"this_property": ["r²SCAN DFPT Γ-point phonons, permittivity and Born charges with their ground state (14 atoms, 36 k-points, further k-points of its own for the field's response): 29 s on 16 vCPUs (AMD EPYC).", "r²SCAN single point with band energies, 2 runs (14 atoms, 36 k-points): 17 s (bands at 197 k-points) and 18 s (bands at 196 k-points) on 16 vCPUs (AMD EPYC).", "r²SCAN single point with band energies, 5 runs (14 atoms, 36 k-points): from 8 s (bands at 7 k-points) to 13 s (bands at 22 k-points) on 4 vCPUs (AMD EPYC), summing to 53 s.", "Together these used 21 vCPU-minutes."]}}